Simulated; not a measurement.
{"material": "amorphous Al₄₇Hf₂₇Y₂₀Sc₆ oxide", "family": "amorphous high-κ oxides", "design": {"base": "Al", "second": "Y", "second_percent": 20, "third": "Hf", "third_percent": 27, "fourth": "Sc", "fourth_percent": 6, "nitrogen": 0}, "nominal_atomic_percent": {"Al": 17.84, "Hf": 10.25, "O": 62.05, "Sc": 2.28, "Y": 7.59}, "method": "One cell of this glass, which learned potentials quenched from the melt and DFT then relaxed. One cell's values scatter about the glass's. Springs kept the hot anions from pairing. So fast a quench leaves more disorder than a real glass has, and the composition may really crystallise or unmix. VASP then calculated the cells in r²SCAN+rVV10 at one k-point, without spin. A cell counts as relaxed if no force is over 0.15 eV/Å. A learned potential proposes how the ions follow a strain or a field, and directions in which it slides are pinned. That can leave one cell's modulus a fifth too high. The moduli are Voigt's averages, an upper bound. Neighbours are counted within 1.32 times the cation's usual distance to its three nearest anions, and their means are over the cations. The mean bond length averages each kind of bond's median. The formation energy is from the elements' crystals and molecules, whose runs had their own cutoff and k-meshes, with no correction. The electrons' responses are plain r²SCAN's. The spectrum is of independent electrons on a finer mesh, with the empty bands raised by HSE06's shift. Tauc's line is fitted where α is 30,000 to 200,000 per cm, and no gap is given where it ends well below the cells' lowest transitions. The index is at 633 nm, from ε∞ in a finite field, with that spectrum's dispersion.", "check_against_measurements": {"summary": "Against measurements on dense films and bulk glasses of oxides and oxynitrides, this method's mean error, and its root-mean-square error in a change, were: density 1% low and 5% (45 cases); Young's modulus 18% low and 21% (29 cases); index 1% high and 3% (34 cases); dielectric constant κ 3% low and 37% (76 cases); Tauc gap 13% low and 23% (31 cases, and 1 with no value). Over amorphous materials of all sorts, they were 1% high and 2% for 50 bond lengths, and 1% high and 13% for 53 coordination numbers. No formation energy or thermal conductivity was compared.", "properties": {"density": {"bar": "met", "least_change_taken_as_resolved": "12%"}, "Young's modulus": {"bar": "missed, with an error in a change of 21% (23% among films), against a bar of 11% and 64% for predicting no change", "least_change_taken_as_resolved": "26%"}, "refractive index": {"bar": "missed, with an error in a change of 4.1% among films, against a bar of 3.5% and 19% for predicting no change", "least_change_taken_as_resolved": "7%"}, "dielectric constant κ": {"bar": "missed, with an error in a change of 37% (45% among films), against a bar of 15% and 90% for predicting no change", "least_change_taken_as_resolved": "57%"}, "Tauc gap": {"bar": "missed, with an error in a change of 23%, against a bar of 9% and 39% for predicting no change", "least_change_taken_as_resolved": "26%"}, "mean bond length": {"bar": "missed, with an error in a change of 2.7% among films, against a bar of 2% and 22% for predicting no change", "least_change_taken_as_resolved": "4%"}, "mean coordination number": {"bar": "missed, with an error in a change of 13% (15% among films), against a bar of 10% and 69% for predicting no change", "least_change_taken_as_resolved": "17%"}}}, "atoms_in_the_cell": {"Al": 18, "Hf": 10, "O": 62, "Sc": 3, "Y": 7}, "density_g_per_cm3": 5.398, "youngs_modulus_gpa": 151.604, "mean_coordination": 5.421, "mean_bond_length_angstrom": 2.04, "formation_energy_ev_per_atom": -3.533, "bulk_modulus_gpa": 126.647, "shear_modulus_gpa": 58.287, "failures": [], "structure_from_the_learned_potential": {"cubic_cell_side_angstrom": 10.748, "positions_angstrom": {"Al": [[5.241, 4.151, 7.413], [8.361, 1.585, 1.3], [7.868, 10.628, 9.534], [6.01, 2.057, 3.943], [6.749, 5.305, 3.932], [7.024, 5.301, 0.656], [3.738, 5.807, 4.932], [0.975, 6.713, 0.032], [1.965, 0.012, 7.355], [9.644, 0.636, 6.34], [7.851, 2.88, 5.821], [3.415, 3.177, 2.592], [0.053, 3.981, 4.634], [7.233, 8.271, 0.67], [0.158, 1.071, 8.974], [9.254, 5.512, 6.008], [5.943, 6.799, 8.997], [2.577, 0.734, 10.745]], "Hf": [[1.9, 8.597, 3.208], [7.756, 8.152, 6.106], [4.169, 3.682, 10.115], [5.64, 1.208, 7.092], [0.578, 1.228, 2.971], [3.474, 0.308, 4.681], [0.886, 4.401, 8.085], [10.031, 9.426, 0.517], [4.052, 8.503, 6.993], [1.129, 7.326, 5.948]], "O": [[7.277, 7.204, 7.926], [1.869, 0.51, 9.145], [4.172, 4.493, 6.111], [3.512, 10.106, 0.54], [2.524, 2.029, 3.607], [0.196, 8.327, 4.278], [1.973, 9.021, 6.966], [2.248, 6.729, 4.137], [5.252, 6.238, 4.087], [4.766, 2.614, 8.257], [6.229, 6.914, 0.068], [9.055, 2.981, 0.579], [5.209, 0.017, 3.578], [3.231, 6.84, 6.33], [7.883, 6.174, 5.06], [2.862, 4.06, 1.146], [6.848, 3.495, 7.164], [8.149, 5.332, 10.048], [4.668, 1.932, 5.298], [4.125, 10.6, 6.977], [3.948, 1.824, 0.029], [10.715, 2.79, 9.172], [8.626, 9.943, 6.098], [6.847, 0.204, 8.213], [3.616, 7.784, 2.254], [7.289, 1.446, 2.685], [4.953, 2.454, 2.558], [7.05, 1.302, 5.346], [5.943, 9.13, 1.43], [0.246, 3.254, 3.035], [7.69, 8.507, 4.011], [4.678, 8.071, 8.889], [5.765, 8.502, 5.953], [1.112, 3.765, 6.068], [10.081, 0.954, 4.618], [8.066, 8.968, 10.037], [3.462, 9.04, 4.7], [5.192, 5.237, 8.758], [2.542, 4.002, 8.989], [8.78, 8.228, 1.55], [1.825, 10.537, 3.555], [7.257, 0.864, 0.107], [10.741, 7.991, 10.055], [0.255, 5.322, 9.942], [2.248, 1.203, 6.087], [2.712, 6.773, 0.134], [9.457, 4.826, 7.656], [8.88, 1.996, 7.12], [10.632, 5.753, 4.812], [9.604, 7.294, 6.582], [7.527, 5.682, 2.341], [9.589, 0.366, 1.952], [6.712, 3.641, 4.434], [0.883, 9.039, 1.539], [1.255, 1.471, 0.982], [0.946, 6.309, 7.622], [0.188, 0.287, 7.411], [5.829, 4.086, 0.393], [0.645, 6.087, 1.722], [9.643, 0.21, 9.833], [3.177, 4.495, 3.747], [9.169, 3.843, 5.204]], "Sc": [[2.641, 5.911, 2.153], [4.098, 8.243, 0.297], [2.901, 3.058, 5.476]], "Y": [[8.452, 3.382, 8.985], [9.393, 6.982, 3.272], [5.371, 0.631, 1.334], [5.367, 8.459, 3.624], [0.373, 3.683, 0.693], [9.362, 6.761, 8.809], [8.258, 10.62, 3.92]]}}, "structure_relaxed_by_dft": {"cubic_cell_side_angstrom": 10.733, "positions_angstrom": {"Al": [[5.228, 4.145, 7.419], [8.343, 1.594, 1.293], [7.857, 10.615, 9.505], [6.0, 2.048, 3.936], [6.746, 5.293, 3.929], [7.016, 5.289, 0.661], [3.734, 5.795, 4.93], [0.975, 6.71, 0.026], [1.98, 0.013, 7.349], [9.631, 0.626, 6.321], [7.845, 2.874, 5.814], [3.396, 3.166, 2.594], [0.059, 3.972, 4.623], [7.233, 8.262, 0.675], [0.16, 1.072, 8.94], [9.251, 5.509, 5.997], [5.944, 6.789, 8.994], [2.572, 0.719, 10.731]], "Hf": [[1.909, 8.589, 3.191], [7.738, 8.128, 6.087], [4.152, 3.678, 10.111], [5.632, 1.226, 7.079], [0.574, 1.223, 2.959], [3.464, 0.304, 4.675], [0.876, 4.408, 8.073], [10.015, 9.429, 0.504], [4.043, 8.491, 6.983], [1.13, 7.322, 5.939]], "O": [[7.266, 7.192, 7.91], [1.868, 0.51, 9.129], [4.168, 4.49, 6.113], [3.505, 10.079, 0.547], [2.505, 2.031, 3.617], [0.208, 8.323, 4.268], [1.97, 9.008, 6.958], [2.25, 6.713, 4.128], [5.246, 6.222, 4.078], [4.738, 2.611, 8.256], [6.222, 6.907, 0.079], [9.039, 2.991, 0.574], [5.215, 0.014, 3.594], [3.223, 6.821, 6.329], [7.862, 6.154, 5.069], [2.835, 4.047, 1.153], [6.823, 3.455, 7.163], [8.123, 5.334, 10.025], [4.666, 1.932, 5.295], [4.106, 10.586, 6.973], [3.939, 1.814, 0.033], [10.701, 2.789, 9.154], [8.617, 9.923, 6.076], [6.818, 0.19, 8.195], [3.621, 7.768, 2.246], [7.274, 1.451, 2.677], [4.925, 2.434, 2.565], [7.048, 1.297, 5.336], [5.942, 9.125, 1.429], [0.255, 3.253, 3.022], [7.676, 8.478, 3.999], [4.678, 8.059, 8.878], [5.746, 8.482, 5.936], [1.112, 3.764, 6.065], [10.069, 0.956, 4.602], [8.06, 8.956, 10.022], [3.445, 9.017, 4.696], [5.182, 5.232, 8.759], [2.524, 4.0, 8.997], [8.778, 8.226, 1.55], [1.832, 10.529, 3.533], [7.251, 0.872, 0.091], [0.006, 7.993, 10.036], [0.245, 5.319, 9.937], [2.246, 1.208, 6.081], [2.713, 6.743, 0.132], [9.445, 4.823, 7.642], [8.873, 1.986, 7.117], [10.631, 5.743, 4.808], [9.597, 7.292, 6.56], [7.526, 5.672, 2.342], [9.566, 0.374, 1.936], [6.705, 3.631, 4.435], [0.88, 9.06, 1.534], [1.249, 1.457, 0.97], [0.932, 6.318, 7.625], [0.198, 0.28, 7.385], [5.804, 4.088, 0.417], [0.634, 6.133, 1.736], [9.63, 0.214, 9.797], [3.175, 4.481, 3.751], [9.165, 3.835, 5.204]], "Sc": [[2.633, 5.902, 2.166], [4.097, 8.222, 0.29], [2.902, 3.052, 5.472]], "Y": [[8.443, 3.377, 8.981], [9.418, 6.966, 3.244], [5.366, 0.627, 1.329], [5.366, 8.446, 3.616], [0.384, 3.665, 0.674], [9.357, 6.766, 8.793], [8.236, 10.594, 3.903]]}}, "run_times": ["melt and quench on the learned potential PET-MAD-S 1.6 (with VASP's single points, to correct its pressure), 6 runs (100 to 103 atoms): 7,371 to 8,116 s each on 4 vCPUs (AMD EPYC).", "r²SCAN+rVV10 relaxation in VASP, 6 runs (100 to 103 atoms): 302 to 1,085 s each on 16 vCPUs (AMD EPYC, Intel Xeon).", "r²SCAN response to a field in VASP, 4 runs (100 to 103 atoms): 1,606 to 1,889 s each on 16 vCPUs (AMD EPYC).", "r²SCAN+rVV10 force constants in VASP, 4 runs (100 to 103 atoms): 508 to 1,354 s each on 16 vCPUs (AMD EPYC).", "r²SCAN+rVV10 elastic constants in VASP, 6 runs (100 to 103 atoms): 938 to 1,410 s each on 16 vCPUs (AMD EPYC).", "HSE06 levels in VASP, 4 runs (100 to 103 atoms): 232 to 280 s each on 16 vCPUs (AMD EPYC).", "r²SCAN optical spectrum in VASP, 4 runs (100 to 103 atoms): 796 to 813 s each on 16 vCPUs (AMD EPYC)."]}